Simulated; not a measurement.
{"guest": "Mg", "face": "Rh(100)", "about": "Mg in place of Rh, from the face inwards. That bears on whether it gathers at the face of a growing film of Rh, or is buried in it.", "method": "Plane-wave PAW DFT in VASP 6.6.1, with its usual datasets at 450 eV. rev-vdW-DF2 made the structures, from the proposals of the learned potential PET-MAD. RPBE, BEEF-vdW and r²SCAN+rVV10 are single points on those, with all lengths scaled to each one's own lattice. The face is an ideal one, in a small cell with no other defect, and energies are electronic unless they say otherwise. The slab is Rh48, 9.4 Å thick with its lowest 16 atoms held, in a cell of 0.58 nm² by 23 Å. Its k-mesh is 3×3 for structures and 5×5 for energies, which are extrapolated from a Gaussian smearing of 0.2 eV, and have a dipole correction. The slab's runs have no spin, and each state was tested for a magnet from one start in rev-vdW-DF2. Against rev-vdW-DF2's, lengths are +1.2% in RPBE, +1.2% in BEEF-vdW, -0.3% in r²SCAN+rVV10. The guest is counted from solid Mg, and the atom that it replaces from solid Rh.", "search": "One Rh atom was replaced in each of 3 of its planes. At each site, PET-MAD relaxed 32 starts up to 1.5 Å off the site, and DFT the lowest one or two that stayed within 2.4 Å of it and left the other atoms on theirs. Any structure in which whole planes of the film had slid was set aside, even if lower, since these values are for the unfaulted film. The guest may be lower between the atoms, on top of the face, or where a neighbour has filled the site, none of which is sought here, and nor is any barrier.", "known_errors": ["Our check against measurements, mostly quoted ones, had only lone atoms in pure metals, with no halogen and only two on a lattice site. It added the interstitials' zero-point energies. For the deepest H's energy against the enthalpy of solution in the bulk, in 14 cases (H), rev-vdW-DF2 was off by a mean 0.11 eV (24% of their mean size), and by 21% in the changes between them, which met our mark. The first figure is 42% in RPBE, 52% in BEEF-vdW and 23% in r²SCAN+rVV10. For the face's state against the deepest, beside the enthalpy of segregation, in 15 cases (C, S, Si and H), rev-vdW-DF2 was off by a mean 0.29 eV (23% of their mean size), and by 56% in the changes between them, which missed our mark. The first figure is 25% in RPBE, 25% in BEEF-vdW and 30% in r²SCAN+rVV10. Those on a lattice site were off by 0.70 eV (50%) and 0.75 eV (79%), against measurements that we had marked beforehand as weak.", "In random samples, the differences between a case's states and tops moved by a mean 0.01 eV (1% of their mean size) and at most 0.10 eV, in 174 cases, with two more k-points each way in rev-vdW-DF2. Lone atoms' formation energies then moved by a mean 0.01 eV (1% of their mean size) and at most 0.14 eV, in 171 cases. The Bader charges' grid wasn't tested.", "Our DFT code, a second code with its own datasets, differed on the energies between states and tops by a mean 0.02 eV (1% of their mean size) and at most 0.14 eV, in 122 cases, and in r²SCAN+rVV10 by a mean 0.02 eV (1% of their mean size) and at most 0.15 eV, in 122 cases. It didn't repeat the formation energies.", "On lattice sites, a larger slab moved those differences in rev-vdW-DF2 by a mean 0.11 eV (13% of their mean size) and at most 0.53 eV, in 18 cases, and the formation energies by a mean 0.09 eV (5% of their mean size) and at most 0.59 eV, in 20 cases.", "Between the atoms, a larger slab moved those differences in rev-vdW-DF2 by a mean 0.08 eV (4% of their mean size) and at most 0.37 eV, in 9 cases, and the formation energies by a mean 0.05 eV (4% of their mean size) and at most 0.20 eV, in 9 cases.", "With three times the starts, on the same potential, 1 of 119 states and 1 of 15 tops were new or over 0.05 eV lower."], "sites": [{"site_under_the_outermost_atoms_Å": 0.0, "the_guest_lies": "in the site", "formation_energy_eV": {"rev-vdW-DF2": -1.61, "RPBE": -1.39, "BEEF-vdW": -1.46, "r²SCAN+rVV10": -1.6, "range": "0.22 eV, 15% of their mean size", "signs": "agree"}, "energy_over_that_at_3.7_Å_eV": {"rev-vdW-DF2": -0.98, "RPBE": -0.73, "BEEF-vdW": -0.74, "r²SCAN+rVV10": -0.99, "range": "0.26 eV, 30% of their mean size", "signs": "agree"}, "in_rev-vdW-DF2": {"move_off_the_site_Å": 0.33, "height_over_the_clean_face's_outermost_atoms_Å": 0.33, "nearest_neighbours_Å": {"Rh": [2.78, 2.78, 2.78, 2.78, 2.85, 2.85, 2.85, 2.85]}, "bader_charge_e": 1.4, "largest_move_of_a_film_atom_Å": 0.06, "it_and_its_neighbours_Å": "Mg 0.00 0.00 0.33; Rh 1.95 -1.95 0.00; Rh 1.95 1.95 0.00; Rh -1.95 1.95 -0.01; Rh -1.95 -1.95 -0.01; Rh 1.89 0.00 -1.80; Rh -1.89 0.00 -1.80; Rh 0.00 1.89 -1.80; Rh 0.00 -1.89 -1.80"}}, {"site_under_the_outermost_atoms_Å": 1.8, "the_guest_lies": "in the site", "formation_energy_eV": {"rev-vdW-DF2": -0.78, "RPBE": -0.81, "BEEF-vdW": -0.9, "r²SCAN+rVV10": -0.83, "range": "0.12 eV, 14% of their mean size", "signs": "agree"}, "energy_over_that_at_3.7_Å_eV": {"rev-vdW-DF2": -0.15, "RPBE": -0.14, "BEEF-vdW": -0.19, "r²SCAN+rVV10": -0.21, "range": "0.07 eV, 41% of their mean size", "signs": "agree"}, "in_rev-vdW-DF2": {"move_off_the_site_Å": 0.02, "height_over_the_clean_face's_outermost_atoms_Å": -1.85, "nearest_neighbours_Å": {"Rh": [2.66, 2.66, 2.66, 2.66, 2.7, 2.7, 2.7, 2.7, 2.7, 2.7, 2.7, 2.7]}, "bader_charge_e": 1.53, "largest_move_of_a_film_atom_Å": 0.03, "it_and_its_neighbours_Å": "Mg 0.00 0.00 -1.85; Rh 0.00 1.89 0.02; Rh 1.89 0.00 0.02; Rh 0.00 -1.89 0.02; Rh -1.89 0.00 0.02; Rh 1.91 1.91 -1.82; Rh 1.91 -1.91 -1.82; Rh -1.91 1.91 -1.82; Rh -1.91 -1.91 -1.82; Rh 1.92 0.00 -3.75; Rh 0.00 -1.92 -3.75; Rh 0.00 1.92 -3.75; Rh -1.92 0.00 -3.75"}}, {"site_under_the_outermost_atoms_Å": 3.7, "the_guest_lies": "in the site", "formation_energy_eV": {"rev-vdW-DF2": -0.63, "RPBE": -0.66, "BEEF-vdW": -0.72, "r²SCAN+rVV10": -0.62, "range": "0.10 eV, 15% of their mean size", "signs": "agree"}, "in_rev-vdW-DF2": {"move_off_the_site_Å": 0.01, "height_over_the_clean_face's_outermost_atoms_Å": -3.74, "nearest_neighbours_Å": {"Rh": [2.71, 2.71, 2.71, 2.71, 2.72, 2.72, 2.72, 2.72, 2.73, 2.73, 2.73, 2.73]}, "bader_charge_e": 1.52, "largest_move_of_a_film_atom_Å": 0.03, "it_and_its_neighbours_Å": "Mg 0.00 0.00 -3.74; Rh 0.00 1.92 -5.66; Rh -1.92 0.00 -5.66; Rh 1.92 0.00 -5.66; Rh 0.00 -1.92 -5.66; Rh 1.90 0.00 -1.80; Rh 0.00 -1.90 -1.80; Rh 0.00 1.90 -1.80; Rh -1.90 0.00 -1.80; Rh 1.93 1.93 -3.73; Rh -1.93 1.93 -3.73; Rh 1.93 -1.93 -3.73; Rh -1.93 -1.93 -3.73"}}], "run_times": ["rev-vdW-DF2 single points on a crystal at several volumes in VASP, 2 runs (1 to 2 atoms): 361 to 495 s each on 16 vCPUs (AMD EPYC).", "RPBE single points on a crystal at several volumes in VASP, 2 runs (1 to 2 atoms): 28 to 32 s each on 16 vCPUs (AMD EPYC, Intel Xeon).", "BEEF-vdW single points on a crystal at several volumes in VASP, 2 runs (1 to 2 atoms): 242 to 449 s each on 16 vCPUs (AMD EPYC, Intel Xeon).", "r²SCAN+rVV10 single points on a crystal at several volumes in VASP, 2 runs (1 to 2 atoms): 82 to 168 s each on 16 vCPUs (AMD EPYC).", "a search with the learned potential PET-MAD, 4 runs (48 atoms): 43 to 79 s each on 16 vCPUs (AMD EPYC).", "rev-vdW-DF2 relaxation of a slab in VASP, with the learned potential PET-MAD choosing the steps, 5 runs (48 atoms): 665 to 3,278 s each on 16 vCPUs (AMD EPYC, Intel Xeon).", "rev-vdW-DF2 single point on a slab in VASP, with Bader's charges by critic2, 4 runs (48 atoms): 786 to 1,082 s each on 16 vCPUs (AMD EPYC).", "RPBE, BEEF-vdW and r²SCAN+rVV10 single points on a slab in VASP, 4 runs (48 atoms): 4,383 to 4,876 s each on 16 vCPUs (AMD EPYC, Intel Xeon).", "rev-vdW-DF2 test for spin in VASP, 4 runs (48 atoms): 1,020 to 4,755 s each on 16 vCPUs (AMD EPYC, Intel Xeon)."]}